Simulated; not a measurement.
{"formula": "Ba5Pd2Zn5", "space_group": "C2/m", "property": "orbital make-up of the electronic states", "method": {"name": "r²SCAN, with Löwdin's projections of the states", "program": "our DFT code", "known_error": "In our tests on 61 crystals, our DFT code and VASP agreed within 0.05 eV on a centre and 1 point on a share nine times in ten, but another choice of orbitals often changes a share by 10 to 60% of itself, and typically moves a centre by 0.1 eV, or by 0.3 for an early metal's d and 0.7 for a metal's p."}, "notes": ["Our DFT code projects the states on free atoms' orbitals, made orthogonal by Löwdin's method, and our own script averages over energy, so counts and shares are approximate.", "A shell's centre is the mean energy of the middle 80% of its filled states, over all its element's atoms, and its marks are the means around their 10% and 90% points. Its count includes its share of the bonds, so a formally empty shell has one too.", "In our tests against measurement (in arXiv:1505.05245 and arXiv:2007.11150), r²SCAN put the d states of Zn and Cd 1.6 to 3.2 eV too high.", "Energies are from the Fermi level, and states are counted down to −12 eV, or −17 for Ba 5p and Zn 3d. A shell may have gaps between its marks, so its centre is a mean and needn't be a level. Weight in a distant band can pull a mark far out, and the centre too.", "Densities of states are of both spins, and are converged to about 5%, except beside narrow peaks and in dips. Those at the Fermi level are averaged over about 0.1 eV, so beside a steep edge they take in its tail.", "The rest of the states lies in shells that aren't named, such as most elements' outer s, or in no orbital, as between the atoms. Most metals' empty p shells aren't projected on, so their neighbours' counts and shares take in part of that weight.", "The empty d shell of Ba is projected on for the shares, and not for the counts.", "The d shell of Ba is wide enough to take in part of the neighbours' states, so its weight at the Fermi level can be too high.", "These states are calculated without spin–orbit coupling, which would split Ba 5p."], "values": {"filled_shells": {"Ba 5p": {"electrons_per_atom": 6.0, "centre_eV": -14.15, "lower_mark_eV": -14.5, "upper_mark_eV": -13.9}, "Pd 4d": {"electrons_per_atom": 9.7, "centre_eV": -2.93, "lower_mark_eV": -3.9, "upper_mark_eV": -2.5}, "Zn 3d": {"electrons_per_atom": 10.0, "centre_eV": -7.39, "lower_mark_eV": -7.5, "upper_mark_eV": -7.1}}, "states_at_the_fermi_level_per_eV_per_atom": 0.69, "mean_states_per_eV_per_atom_in_ranges_from_the_fermi_level": {"−1.5 to 0 eV": 0.47, "−0.3 to 0 eV": 0.66, "0 to 0.3 eV": 0.66, "0 to 1.5 eV": 0.91}, "shares_at_the_fermi_level_percent": {"Ba 5d": 59, "Pd 4d": 3, "the rest": 37}, "states_at_the_fermi_level_per_eV_per_atom_of_its_element": {"Ba 5d": 0.97, "Pd 4d": 0.13, "Zn 3d": 0.005}}, "structure": {"cell": {"a": 17.592, "b": 4.396, "c": 12.813, "beta": 130.18}, "sites": [["Ba", "2a", 0, 0, 0], ["Ba", "4i", 0.3122, 0, 0.4229], ["Ba", "4i", 0.3871, 0, 0.194], ["Pd", "4i", 0.3834, 0, 0.7399], ["Zn", "2c", 0, 0, 0.5], ["Zn", "4i", 0.0752, 0, 0.3147], ["Zn", "4i", 0.2941, 0, 0.8408]], "relaxed_in": "r²SCAN", "starting_structure": "a calculated one from the Alexandria database"}, "ground_state": {"method": "r²SCAN", "program": "our DFT code", "energy_above_hull_meV_per_atom": 57, "magnetic_order": "none"}, "notes_on_the_results": {"notes": ["Within 1.5 eV of the Fermi level the density of states, per eV and atom and averaged over about 0.1 eV, is highest (1.24) at +0.90 eV. Within 1.5 eV of the Fermi level it is lowest (0.30) at the lower end of that range."]}, "run_times": {"this_property": ["Our DFT code, r²SCAN single point with density of states, 2 runs (12 atoms, 9×9×9 k-mesh, 16×16×16 k-mesh for the density of states): 3.8 to 4.0 min each on 16 vCPUs (AMD EPYC).", "Of these, the runs added for the analysis of the shells (methods run: r²SCAN) used 64 vCPU-minutes.", "Of these, the runs added for the analysis of the Fermi level (methods run: r²SCAN) used 60 vCPU-minutes.", "A calculation may also rest on runs that weren't added for it."]}}